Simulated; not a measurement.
{"formula": "K2Mg3F8", "space_group": "C2/m", "property": "relaxed structure and formation energy", "method": {"name": "r²SCAN", "program": "dft", "known_error": "On oxides and halides in our tests, it missed measured formation enthalpies by 0.07 eV per atom and volumes by 1% on average. Its competing phases and elements may have used any of our builds. Put on one zero, their energies agreed within 0.13 meV per atom in nine of ten, but about one magnetic run in fifty ended in another state."}, "notes": ["A learned potential took the relaxation's first steps, and DFT finished it. No distortion of lower symmetry was looked for, except any that an order of spins or orbitals brings, so the crystal may be unstable against one.", "The hull is built from a list of measured and predicted phases of these elements, in the same method. Most of those were relaxed by a learned potential and then loosely by DFT, which in a few left the potential's cell as it was.", "A label such as Mg1 counts that element's sites, in the structure's order.", "The formation energy is relative to bcc K, hcp Mg and F₂ molecules.", "Our list of phases has no other structure of this formula, so none was compared.", "The gap of a halide in r²SCAN is typically 25 to 35% too narrow, by our tests."], "values": {"formation_energy_eV_per_atom": -3.564, "energy_above_hull_meV_per_atom": 73, "cohesive_energy_eV_per_atom": 4.63, "band_gap_eV": 7.35, "gap_is_direct": false, "least_direct_gap_eV": 7.48, "density_g_per_cm3": 2.64, "volume_Å3_per_atom": 14.65, "magnetic_order": "none", "dimensions_of_bonding": 3, "is_polar": false, "nearest_neighbours_Å": {"Mg–F": 1.97, "K–F": 2.55}, "neighbours": {"K": "6 F (3 at 2.55, 1 at 2.66 and 2 at 2.74 Å) [distorted KF₆ trigonal prism]", "Mg1": "6 F (4 at 1.97 and 2 at 2.03 Å) [MgF₆ octahedron, angles 81 to 99°]", "Mg2": "6 F (4 at 1.97 and 2 at 2.10 Å) [MgF₆ octahedron, angles 79 to 100°]", "F1": "3 Mg (1 at 2.03 and 2 at 2.10 Å) and 1 K at 2.66 Å", "F2": "2 Mg at 1.97 Å (98° apart) and 1 K at 2.55 Å", "F3": "2 Mg at 1.97 Å (103° apart) and 2 K at 2.55 and 2.74 Å"}, "shortest_distances_of_other_pairs_Å": {"Mg–Mg": 2.98, "K–Mg": 3.65, "K–K": 3.72}, "lowest_mixture_of_other_formulas": [{"formula": "KMgF3", "space_group": "Pm-3m", "share_of_atoms": 0.769, "formation_energy_eV_per_atom": -3.577, "structure_is_from": "the Materials Project"}, {"formula": "MgF2", "space_group": "P4_2/mnm", "share_of_atoms": 0.231, "formation_energy_eV_per_atom": -3.835, "structure_is_from": "the Materials Project"}], "energy_above_that_mixture_meV_per_atom": 73}, "structure": {"cell": {"a": 12.355, "b": 6.202, "c": 5.255, "beta": 108.95}, "sites": [["K", "4i", 0.2746, 0, 0.8317], ["Mg", "2a", 0, 0, 0], ["Mg", "4h", 0, 0.2596, 0.5], ["F", "4i", 0.0874, 0, 0.4004], ["F", "4i", 0.4013, 0, 0.5335], ["F", "8j", 0.0896, 0.2177, 0.882]], "relaxed_in": "r²SCAN", "before_relaxation": {"source": "a calculated one from the Alexandria database", "space_group": "C2/m", "cell": {"a": 12.548, "b": 6.285, "c": 5.355, "beta": 109.24}, "sites": [["K", "4i", 0.276, 0, 0.828], ["Mg", "2a", 0, 0, 0], ["Mg", "4h", 0, 0.2607, 0.5], ["F", "4i", 0.0872, 0, 0.3998], ["F", "4i", 0.4011, 0, 0.5328], ["F", "8j", 0.0897, 0.2172, 0.8817]]}}, "notes_on_the_results": {"notes": ["Through its 6 F, each Mg shares edges with 4 Mg. That count leaves out K.", "The relaxed crystal is itself among the listed phases, one from Alexandria.", "No moments survive from a start with parallel spins.", "The band gap is indirect, from the zone-boundary point k = (1, 0, −0.5) to Γ. The least direct gap lies at Γ. Here k is in the reciprocal axes of the conventional cell."]}, "run_times": {"relaxation_and_ground_state": ["The learned potential PET-MAD, first guess at the structure, which DFT may not use (13 atoms): 13 s on 4 vCPUs (AMD EPYC).", "r²SCAN single point, 2 runs (13 atoms): 16 s (48 k-points, spin-polarised) and 25 s (192 k-points) on 4 vCPUs (Intel Xeon).", "r²SCAN relaxation (13 atoms, 48 k-points, 5 steps): 20 s on 4 vCPUs (Intel Xeon).", "r²SCAN single point with band energies (13 atoms, 48 k-points, bands at 108 k-points): 11 s on 16 vCPUs (Intel Xeon).", "r²SCAN single point with band energies (13 atoms, 48 k-points, bands at 44 k-points): 21 s on 4 vCPUs (Intel Xeon).", "Together these used 9.3 vCPU-minutes."]}}